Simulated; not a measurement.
{"formula": "PdSn4Se3", "space_group": "Pm", "property": "one free layer's structure and bands, and the energy to peel it off the crystal", "method": {"name": "r²SCAN+rVV10", "program": "dft", "known_error": "In our tests its exfoliation energies lay within the wide scatter of measurements for three crystals and 35% under the one measurement for a fourth, and of gapless layers only graphene has been compared, whose work function it put 0.3 eV too low."}, "notes": ["The layer is polar, so its work functions are for its lower face and then its upper one, by the heights in its structure.", "The layer's values leave out spin–orbit coupling.", "The layer was relaxed with about 14 Å of vacuum between its images, keeping its symmetry, and wasn't tested for distortions or unstable vibrations. Its cell is converged to about 0.3% by its stress, with any steps made between relaxations in fixed cells.", "The space group and the ground state are the bulk crystal's, as are the sizes of the errors in the later notes, though their warnings about the method hold for the layer too."], "caution": "Some of these results are doubtful; see the notes after them.", "structure": {"free_layer": {"layer_group_in_its_standard_setting": "pm11", "cell": {"a": 4.085, "b": 4.067, "gamma": 90.0}, "columns": ["element", "x", "y", "height_Å"], "atoms": [["Pd", 0.0, 0.0058, -1.463], ["Sn", 0.0, 0.0059, -4.089], ["Sn", 0.5, 0.5047, -1.742], ["Sn", 0.0, 0.0179, 1.221], ["Sn", 0.5, 0.5098, 4.502], ["Se", 0.5, 0.504, -4.502], ["Se", 0.5, 0.5024, 1.782], ["Se", 0.0, 0.0004, 3.958]], "relaxed_in": "r²SCAN+rVV10"}, "bulk_crystal": {"cell": {"a": 4.124, "b": 4.065, "c": 11.997, "beta": 100.05}, "sites": [["Pd", "1a", 0, 0, 0], ["Sn", "1a", 0.1126, 0, 0.224], ["Sn", "1a", 0.8605, 0, 0.7712], ["Sn", "1b", 0.242, 0.5, 0.4989], ["Sn", "1b", 0.5082, 0.5, 0.0181], ["Se", "1a", 0.7757, 0, 0.5423], ["Se", "1b", 0.3697, 0.5, 0.7349], ["Se", "1b", 0.6257, 0.5, 0.2511]], "relaxed_in": "r²SCAN+rVV10", "starting_structure": "a calculated one from the Open Quantum Materials Database"}}, "values": {"exfoliation_energy_meV_per_Å2": 31.6, "exfoliation_energy_meV_per_atom": 66, "exfoliation_energy_from_a_better_stacking_meV_per_Å2": 33.6, "layer_band_gap_eV": 0.0, "layer_states_at_fermi_level_per_eV_per_atom": 0.2, "layer_work_function_eV": [4.5, 3.77], "layer_step_in_vacuum_level_eV": 0.73, "layer_magnetic_order": "none", "layer_thickness_between_outermost_nuclei_Å": 9.0, "layer_strain_when_freed_percent": {"least": -1.4, "greatest": 0.5}, "layer_spacing_in_the_crystal_Å": 11.81, "shortest_contact_between_layers_Å": 3.56}, "ground_state": {"method": "r²SCAN+rVV10", "program": "dft", "energy_above_hull_meV_per_atom": 116, "magnetic_order": "none"}, "notes_on_the_results": {"notes": ["By an estimate from runs of rigid layers, the crystal would gain 2.0 meV/Å² by sliding its layers to another stacking.", "The shortest contact between the crystal's layers is Sn–Se, which may be partly a chemical bond, unlike those in the van der Waals crystals of our tests."]}, "run_times": {"this_property": ["r²SCAN+rVV10 single point, 30 runs (8 atoms): from 22 s (196 k-points, cell with vacuum) to 1.9 min (1,176 k-points) on 16 vCPUs, summing to 37 min.", "r²SCAN+rVV10 relaxation in a fixed cell, 4 runs (8 atoms, 196 k-points, cell with vacuum): from 22 s to 50 s (both of those: 5 steps) on 16 vCPUs, summing to 2.3 min.", "r²SCAN+rVV10 single point with band energies (8 atoms, 196 k-points, bands at 166 k-points, cell with vacuum): 41 s on 16 vCPUs (Intel Xeon).", "Together these used 11 vCPU-hours."]}}